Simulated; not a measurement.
{"series": "Ions by the loss of Cl from MoFₙCl3, in the gas", "what_changes": "the number of F ligands, n", "about": "These values are gathered from the members' own records, and the series may have further members that aren't given here. A pair of members is compared in the methods that have both. The methods disagree on it if two put it in opposite orders, each by more than any stated margin, and it's otherwise too close to tell if one is within that margin. Signs are counted likewise. A percentage is null where the mean size is within the margin. Agreement between methods doesn't show that they're right.", "quantities": [{"quantity": "the threshold at 0 K of dissociative attachment, with the electron on what is lost, in eV", "methods_and_checks": ["A threshold is the least energy that an electron has to bring for the parts at rest, with no barrier or resonance calculated, and a negative one means that the step gives out energy. Single points in PySCF, in a triple-zeta basis with diffuse functions (quadruple zeta for CCSD(T)), on ωB97X-D3(BJ) structures, with a shared spin–orbit shift and, unless the value is vertical, zero-point energy. A member may never have been made. Each ion has the lowest form that any start reached. Other isomers weren't searched for, and may lie lower. Thresholds of attachment aren't checked against measurements."], "members": [{"member": "e⁻ + MoCl3 → MoCl2 + Cl⁻", "ωB97M-V": 0.35, "PBE0-D3(BJ)": 0.43, "r²SCAN-D4": 0.47, "B2GP-PLYP-D3(BJ)": 0.48, "CCSD(T)": 0.41}, {"member": "e⁻ + MoFCl3 → MoFCl2 + Cl⁻", "ωB97M-V": -0.3, "PBE0-D3(BJ)": -0.13, "r²SCAN-D4": 0.05, "B2GP-PLYP-D3(BJ)": -0.08, "CCSD(T)": -0.22}, {"member": "e⁻ + MoF2Cl3 → MoF2Cl2 + Cl⁻", "ωB97M-V": -1.43, "PBE0-D3(BJ)": -1.23, "r²SCAN-D4": -0.97, "B2GP-PLYP-D3(BJ)": -1.14, "CCSD(T)": -1.24}, {"member": "e⁻ + MoF3Cl3 → MoF3Cl2 + Cl⁻", "note": "CCSD(T) is unsure, since its triples move it by 0.69 eV for this value.", "ωB97M-V": -2.26, "PBE0-D3(BJ)": -1.9, "r²SCAN-D4": -1.49, "B2GP-PLYP-D3(BJ)": -1.68, "CCSD(T)": -1.92}], "agreement": {"margin": 0.05, "all methods": {"on_each_member's_sign": {"agree": 3, "disagree": 0, "too_close_to_tell": 1}, "on_each_pair's_order": {"agree": 6, "disagree": 0}}, "PBE0-D3(BJ) against ωB97M-V": {"on_each_member's_sign": {"agree": 4, "disagree": 0}, "on_each_pair's_order": {"agree": 6, "disagree": 0}, "mean_difference": 0.202, "mean_absolute_difference_as_percent_of_the_mean_size": 18.7, "mean_absolute_difference_in_changes_between_members_as_percent_of_their_mean_size": 9.7}, "r²SCAN-D4 against ωB97M-V": {"on_each_member's_sign": {"agree": 3, "disagree": 0, "too_close_to_tell": 1}, "on_each_pair's_order": {"agree": 6, "disagree": 0}, "mean_difference": 0.425, "mean_absolute_difference_as_percent_of_the_mean_size": 39.2, "mean_absolute_difference_in_changes_between_members_as_percent_of_their_mean_size": 23.0}, "B2GP-PLYP-D3(BJ) against ωB97M-V": {"on_each_member's_sign": {"agree": 4, "disagree": 0}, "on_each_pair's_order": {"agree": 6, "disagree": 0}, "mean_difference": 0.305, "mean_absolute_difference_as_percent_of_the_mean_size": 28.1, "mean_absolute_difference_in_changes_between_members_as_percent_of_their_mean_size": 15.8}, "CCSD(T) against ωB97M-V": {"on_each_member's_sign": {"agree": 4, "disagree": 0}, "on_each_pair's_order": {"agree": 6, "disagree": 0}, "mean_difference": 0.167, "mean_absolute_difference_as_percent_of_the_mean_size": 15.4, "mean_absolute_difference_in_changes_between_members_as_percent_of_their_mean_size": 10.6}}}, {"quantity": "the threshold at 0 K of dissociative ionisation, in eV", "methods_and_checks": ["A threshold is the least energy that an electron has to bring for the parts at rest, with no barrier or resonance calculated, and a negative one means that the step gives out energy. Single points in PySCF, in a triple-zeta basis with diffuse functions (quadruple zeta for CCSD(T)), on ωB97X-D3(BJ) structures, with a shared spin–orbit shift and, unless the value is vertical, zero-point energy. A member may never have been made. Each ion has the lowest form that any start reached. Other isomers weren't searched for, and may lie lower. The check that follows covers only the members that are marked as within it. On 16 measured thresholds of dissociative ionisation (of halomethanes, three hydrides and three carbonyls), ωB97M-V is off by a mean of 0.25 eV (2.1%), which passes the limit of 3% that was set beforehand, as do its trends."], "members": [{"member": "e⁻ + MoCl3 → MoCl2⁺ + Cl + 2 e⁻", "ωB97M-V": 12.62, "PBE0-D3(BJ)": 12.59, "r²SCAN-D4": 12.57, "B2GP-PLYP-D3(BJ)": 12.55, "CCSD(T)": 12.55}, {"member": "e⁻ + MoFCl3 → MoFCl2⁺ + Cl + 2 e⁻", "ωB97M-V": 12.47, "PBE0-D3(BJ)": 12.48, "r²SCAN-D4": 12.5, "B2GP-PLYP-D3(BJ)": 12.43, "CCSD(T)": 12.41}, {"member": "e⁻ + MoF2Cl3 → MoF2Cl2⁺ + Cl + 2 e⁻", "ωB97M-V": 11.34, "PBE0-D3(BJ)": 11.35, "r²SCAN-D4": 11.42, "B2GP-PLYP-D3(BJ)": 11.31, "CCSD(T)": 11.34}, {"member": "e⁻ + MoF3Cl3 → MoF3Cl2⁺ + Cl + 2 e⁻", "ωB97M-V": 11.08, "PBE0-D3(BJ)": 11.17, "r²SCAN-D4": 11.29, "B2GP-PLYP-D3(BJ)": 11.19, "CCSD(T)": 11.15}], "agreement": {"margin": 0.05, "all methods": {"on_each_member's_sign": {"agree": 4, "disagree": 0}, "on_each_pair's_order": {"agree": 6, "disagree": 0}}, "PBE0-D3(BJ) against ωB97M-V": {"on_each_member's_sign": {"agree": 4, "disagree": 0}, "on_each_pair's_order": {"agree": 6, "disagree": 0}, "mean_difference": 0.02, "mean_absolute_difference_as_percent_of_the_mean_size": 0.3, "mean_absolute_difference_in_changes_between_members_as_percent_of_their_mean_size": 6.3}, "r²SCAN-D4 against ωB97M-V": {"on_each_member's_sign": {"agree": 4, "disagree": 0}, "on_each_pair's_order": {"agree": 6, "disagree": 0}, "mean_difference": 0.0675, "mean_absolute_difference_as_percent_of_the_mean_size": 0.8, "mean_absolute_difference_in_changes_between_members_as_percent_of_their_mean_size": 14.4}, "B2GP-PLYP-D3(BJ) against ωB97M-V": {"on_each_member's_sign": {"agree": 4, "disagree": 0}, "on_each_pair's_order": {"agree": 6, "disagree": 0}, "mean_difference": -0.0075, "mean_absolute_difference_as_percent_of_the_mean_size": 0.5, "mean_absolute_difference_in_changes_between_members_as_percent_of_their_mean_size": 9.6}, "CCSD(T) against ωB97M-V": {"on_each_member's_sign": {"agree": 4, "disagree": 0}, "on_each_pair's_order": {"agree": 6, "disagree": 0}, "mean_difference": -0.015, "mean_absolute_difference_as_percent_of_the_mean_size": 0.4, "mean_absolute_difference_in_changes_between_members_as_percent_of_their_mean_size": 8.3}}}, {"quantity": "the threshold at 0 K of dissociative attachment, with the electron on what remains, in eV", "methods_and_checks": ["A threshold is the least energy that an electron has to bring for the parts at rest, with no barrier or resonance calculated, and a negative one means that the step gives out energy. Single points in PySCF, in a triple-zeta basis with diffuse functions (quadruple zeta for CCSD(T)), on ωB97X-D3(BJ) structures, with a shared spin–orbit shift and, unless the value is vertical, zero-point energy. A member may never have been made. Each ion has the lowest form that any start reached. Other isomers weren't searched for, and may lie lower. Thresholds of attachment aren't checked against measurements."], "members": [{"member": "e⁻ + MoCl3 → MoCl2⁻ + Cl", "ωB97M-V": 1.58, "PBE0-D3(BJ)": 1.57, "r²SCAN-D4": 1.71, "B2GP-PLYP-D3(BJ)": 1.63, "CCSD(T)": 1.48}, {"member": "e⁻ + MoFCl3 → MoFCl2⁻ + Cl", "ωB97M-V": 1.15, "PBE0-D3(BJ)": 1.34, "r²SCAN-D4": 1.63, "B2GP-PLYP-D3(BJ)": 1.35, "CCSD(T)": 1.15}, {"member": "e⁻ + MoF2Cl3 → MoF2Cl2⁻ + Cl", "note": "CCSD(T) is unsure, since its triples move it by 0.83 eV for this value.", "ωB97M-V": -0.54, "PBE0-D3(BJ)": -0.2, "r²SCAN-D4": 0.26, "B2GP-PLYP-D3(BJ)": -0.16, "CCSD(T)": -0.37}, {"member": "e⁻ + MoF3Cl3 → MoF3Cl2⁻ + Cl", "note": "ωB97M-V is 0.36 eV from CCSD(T) for this value, so the main value is unsure. CCSD(T) is unsure, since its triples move it by 1.22 eV for this value.", "ωB97M-V": -2.47, "PBE0-D3(BJ)": -1.95, "r²SCAN-D4": -1.22, "B2GP-PLYP-D3(BJ)": -1.74, "CCSD(T)": -2.11}], "agreement": {"margin": 0.05, "all methods": {"on_each_member's_sign": {"agree": 3, "disagree": 1}, "on_each_pair's_order": {"agree": 6, "disagree": 0}}, "PBE0-D3(BJ) against ωB97M-V": {"on_each_member's_sign": {"agree": 4, "disagree": 0}, "on_each_pair's_order": {"agree": 6, "disagree": 0}, "mean_difference": 0.26, "mean_absolute_difference_as_percent_of_the_mean_size": 18.5, "mean_absolute_difference_in_changes_between_members_as_percent_of_their_mean_size": 12.6}, "r²SCAN-D4 against ωB97M-V": {"on_each_member's_sign": {"agree": 3, "disagree": 1}, "on_each_pair's_order": {"agree": 6, "disagree": 0}, "mean_difference": 0.665, "mean_absolute_difference_as_percent_of_the_mean_size": 46.3, "mean_absolute_difference_in_changes_between_members_as_percent_of_their_mean_size": 26.6}, "B2GP-PLYP-D3(BJ) against ωB97M-V": {"on_each_member's_sign": {"agree": 4, "disagree": 0}, "on_each_pair's_order": {"agree": 6, "disagree": 0}, "mean_difference": 0.34, "mean_absolute_difference_as_percent_of_the_mean_size": 23.7, "mean_absolute_difference_in_changes_between_members_as_percent_of_their_mean_size": 16.0}, "CCSD(T) against ωB97M-V": {"on_each_member's_sign": {"agree": 4, "disagree": 0}, "on_each_pair's_order": {"agree": 6, "disagree": 0}, "mean_difference": 0.108, "mean_absolute_difference_as_percent_of_the_mean_size": 11.0, "mean_absolute_difference_in_changes_between_members_as_percent_of_their_mean_size": 11.2}}}]}